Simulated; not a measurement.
{"formula": "YZr3Al8", "space_group": "P3m1", "property": "relaxed structure and formation energy", "method": {"name": "r²SCAN", "program": "dft", "known_error": "On alloys and other crystals with few anions or none in our tests, it missed measured formation enthalpies by 0.05 eV per atom and volumes by 1.5% on average. Its competing phases and elements may have used any of our builds. Put on one zero, their energies agreed within 0.13 meV per atom in nine of ten, but about one magnetic run in fifty ended in another state."}, "notes": ["A learned potential took the relaxation's first steps, and DFT finished it. No distortion of lower symmetry was looked for, except any that an order of spins or orbitals brings, so the crystal may be unstable against one.", "The hull is built from a list of measured and predicted phases of these elements, in the same method. Most of those were relaxed by a learned potential and then loosely by DFT, which in a few left the potential's cell as it was.", "In our tests the cohesive energies of 22 transition metals missed by 0.4 eV per atom on average, and a compound carries its elements' errors in proportion.", "The states at the Fermi level are averaged over about 0.1 eV.", "A label such as Zr1 counts that element's sites, in the structure's order.", "The formation energy is relative to hcp Y (ferromagnetic in r²SCAN, unlike the real metal; the moments lower that metal by about 40 meV per Y atom), ω-Zr (lower in r²SCAN than its usual form) and fcc Al."], "values": {"formation_energy_eV_per_atom": -0.576, "energy_above_hull_meV_per_atom": 24, "cohesive_energy_eV_per_atom": 4.74, "band_gap_eV": 0.0, "states_at_fermi_level_per_eV_per_atom": 0.4, "unenhanced_sommerfeld_coefficient_mJ_per_K2_per_mol_of_atoms": 0.94, "density_g_per_cm3": 4.4, "volume_Å3_per_atom": 18.2, "magnetic_order": "none", "dimensions_of_bonding": 3, "is_polar": true, "nearest_neighbours_Å": {"Al–Al": 2.6, "Zr–Al": 3.11, "Y–Al": 3.13}, "neighbours": {"Y": "12 Al (3 at 3.13, 6 at 3.16 and 3 at 3.21 Å) and 4 Zr (1 at 3.30 and 3 at 3.31 Å)", "Zr1": "12 Al (6 at 3.11 and 6 at 3.13 Å), 3 Zr at 3.28 Å and 1 Y at 3.30 Å", "Zr2": "12 Al (6 at 3.11 and 6 at 3.13 Å) and 4 Zr (1 at 3.21 and 3 at 3.28 Å)", "Zr3": "12 Al (6 at 3.11, 3 at 3.14 and 3 at 3.29 Å), 1 Zr at 3.21 Å and 3 Y at 3.31 Å", "Al1": "6 Al (3 at 2.68 and 3 at 2.69 Å) and 6 Zr at 3.13 Å [icosahedron]", "Al2": "6 Al (3 at 2.74 and 3 at 2.77 Å), 3 Y at 3.13 Å and 3 Zr at 3.14 Å [icosahedron]", "Al3": "6 Al at 2.60 to 2.77 Å, 4 Zr (2 at 3.11, 1 at 3.13 and 1 at 3.29 Å) and 2 Y at 3.16 Å [icosahedron]", "Al4": "6 Al at 2.61 to 2.74 Å, 5 Zr (4 at 3.11 and 1 at 3.13 Å) and 1 Y at 3.21 Å [icosahedron]"}, "lowest_mixture_of_other_formulas": [{"formula": "ZrAl2", "space_group": "P6_3/mmc", "share_of_atoms": 0.75, "formation_energy_eV_per_atom": -0.607, "structure_is_from": "the Materials Project"}, {"formula": "YAl2", "space_group": "Fd-3m", "share_of_atoms": 0.25, "formation_energy_eV_per_atom": -0.581, "structure_is_from": "the Materials Project"}], "energy_above_that_mixture_meV_per_atom": 24}, "structure": {"cell": {"a": 5.33, "c": 8.876}, "sites": [["Y", "1a", 0, 0, 0], ["Zr", "1a", 0, 0, 0.3714], ["Zr", "1b", "1/3", "2/3", 0.5001], ["Zr", "1b", "1/3", "2/3", 0.8615], ["Al", "1c", "2/3", "1/3", 0.4359], ["Al", "1c", "2/3", "1/3", 0.9333], ["Al", "3d", 0.4962, 0.5038, 0.1907], ["Al", "3d", 0.8369, 0.1631, 0.6801]], "relaxed_in": "r²SCAN", "before_relaxation": {"source": "a calculated one from the Alexandria database", "space_group": "P3m1", "cell": {"a": 5.35, "c": 8.895}, "sites": [["Y", "1a", 0, 0, 0], ["Zr", "1a", 0, 0, 0.3711], ["Zr", "1b", "1/3", "2/3", 0.5008], ["Zr", "1b", "1/3", "2/3", 0.8616], ["Al", "1c", "2/3", "1/3", 0.4361], ["Al", "1c", "2/3", "1/3", 0.9338], ["Al", "3d", 0.4959, 0.5041, 0.1905], ["Al", "3d", 0.8372, 0.1628, 0.6806]]}}, "notes_on_the_results": {"notes": ["Another structure of this formula, one from Alexandria in space group R3m, lies 2 meV per atom below the crystal, which counts as a tie, and has nearly the same volume.", "No lower state came from starting with parallel or opposed spins."]}, "run_times": {"relaxation_and_ground_state": ["The learned potential PET-MAD, first guess at the structure, which DFT may not use (12 atoms): 12 s on 4 vCPUs (AMD EPYC).", "r²SCAN single point, 7 runs (12 atoms): from 8 s (196 k-points, light settings) to 23 s (196 k-points, spin-polarised, light settings) on 4 vCPUs (AMD EPYC), summing to 1.8 min.", "r²SCAN single point, 3 runs (24 atoms, spin-polarised, light settings): from 14 s (98 k-points) to 29 s (96 k-points) on 16 vCPUs, summing to 63 s.", "r²SCAN relaxation (12 atoms, 240 k-points, 6 steps): 8 s on 16 vCPUs (AMD EPYC).", "r²SCAN single point with band energies (12 atoms, 243 k-points, bands at 139 k-points): 11 s on 16 vCPUs (Intel Xeon).", "Together these used 30 vCPU-minutes."]}}